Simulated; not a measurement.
{"formula": "Li2Cr2TiS6", "space_group": "C2/m", "property": "magnetic ground state among collinear orders", "method": {"name": "r²SCAN", "program": "dft", "known_error": "On insulators without a U in our tests, it told rightly whether a magnet has a net moment or is an antiferromagnet in 124 of 135, missed measured ordered moments by 0.4 μB on average, and gave an order to 9 of 22 that really have none. Its competing phases and elements may have used any of our builds. Put on one zero, their energies agreed within 0.13 meV per atom in nine of ten, but about one magnetic run in fifty ended in another state."}, "notes": ["The moments are spins alone, and a site's is that within a sphere whose radius is about 0.4 of its atom's shortest bond.", "A label such as S2 counts that element's sites, in the structure's order."], "caution": "Some of these results are doubtful; see the notes after them.", "structure": {"cell": {"a": 6.012, "b": 10.333, "c": 6.418, "beta": 108.09}, "sites": [["Li", "4g", 0, 0.1666, 0], ["Cr", "4h", 0, 0.3349, 0.5], ["Ti", "2c", 0, 0, 0.5], ["S", "4i", 0.2572, 0, 0.2733], ["S", "8j", 0.2419, 0.1693, 0.7229]], "relaxed_in": "r²SCAN", "starting_structure": "a calculated one from the Alexandria database"}, "values": {"magnetic_order": "antiferromagnetic", "kind_of_order_is_decided_in_this_method": true, "net_moment_μB_per_formula_unit": 0.0, "site_moments_μB": {"Cr": [2.7, -2.7], "S2": [0.04, -0.04]}, "list_of_orders": [{"order": "the ground state's order (spins opposed in 1/3 of the Cr–Cr pairs at 3.47 Å and none at 6.41 Å)", "energy_meV_per_magnetic_atom": -10.6}, {"order": "spins opposed in 1/3 of the Cr–Cr pairs at 3.47 Å and all at 6.41 Å", "energy_meV_per_magnetic_atom": -10.1}, {"order": "spins opposed in all of the Cr–Cr pairs at 3.47 Å and half at 6.41 Å", "energy_meV_per_magnetic_atom": -5.5}, {"order": "spins opposed in 1/3 of the Cr–Cr pairs at 3.47 Å and 1/4 at 6.41 Å", "energy_meV_per_magnetic_atom": -4.7}, {"order": "parallel spins", "energy_meV_per_magnetic_atom": 0}]}, "ground_state": {"method": "r²SCAN", "program": "dft", "energy_above_hull_meV_per_atom": 7}, "notes_on_the_results": {"notes": ["By their coarse meshes of k-points, the list's energies can be several meV off.", "Spins are opposed in all of the Cr–Cr pairs at 3.41 Å and in none at 3.48 Å. The spins form (010) layers 1.8 to 3.4 Å apart, two up and two down.", "This is the lowest state found from 13 collinear starts. The list's distances and energies, per Cr, are from rougher runs with fewer k-points, on the structure relaxed from parallel spins. With the two compared states relaxed and with the full k-points, this state lies 13.7 meV per Cr below parallel spins. The list leaves out further states, from −4.5 up.", "Without a U, the gap in r²SCAN of a compound with moments on an open d shell can be several times too narrow."]}}